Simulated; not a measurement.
{"formula": "BaCoGe", "space_group": "P4/nmm", "property": "electric field gradients and quadrupole couplings", "method": {"name": "r²SCAN+rVV10", "program": "dft", "known_error": "In our tests on 74 crystals, none a known magnet or with a U, 83 quadrupole couplings lay typically 10% from the measured ones, but small ones can be far off, and in four salts with nearly degenerate d orbitals Fe's Mössbauer splittings were mostly 1.6 to 3 times too large."}, "notes": ["The gradients are for atoms at rest. Vzz is the tensor's principal value of largest size. A coupling is the size of eQVzz/h, for the isotope's tabulated quadrupole moment Q (Stone, IAEA, INDC(NDS)-0833, 2021).", "The gradients are those of the magnetic state, whose order, uneven filling of the orbitals or slight distortion can give a site a gradient or an asymmetry that the structure's symmetry forbids. Where it makes a site's atoms differ, the largest is given. An NQR line leaves out the hyperfine field of that order, which would split it.", "The remaining notes are on the crystal's structure and ground state.", "r²SCAN puts the magnetic metals Cr, Fe and Co too low in energy beside many of their compounds, so one that has been made can seem unstable, most of all where that element is among its competing phases.", "r²SCAN+rVV10 can give a metal moments that are too large, or that the real one lacks, and can choose the wrong order."], "caution": "Some of these results are doubtful; see the notes after them.", "values": {"sites": {"Ba": {"Vzz_1e21_V_per_m2": -7.98, "asymmetry": 0.15, "isotope": "137Ba", "quadrupole_coupling_size_MHz": 45.5, "highest_NQR_line_MHz": 22.9}, "Co": {"Vzz_1e21_V_per_m2": 1.23, "asymmetry": 0.54, "Vzz_axis": "at right angles to c", "isotope": "59Co", "quadrupole_coupling_size_MHz": 12.5, "highest_NQR_line_MHz": 2.6}, "Ge": {"Vzz_1e21_V_per_m2": 4.52, "asymmetry": 0.32, "isotope": "73Ge", "quadrupole_coupling_size_MHz": 21.4, "highest_NQR_line_MHz": 3.54}}}, "structure": {"origin_choice": 2, "cell": {"a": 4.112, "c": 9.851}, "sites": [["Ba", "2c", 0.25, 0.25, 0.2864], ["Co", "2a", 0.75, 0.25, 0], ["Ge", "2c", 0.25, 0.25, 0.8803]], "relaxed_in": "r²SCAN+rVV10", "starting_structure": "a calculated one from the Alexandria database"}, "ground_state": {"method": "r²SCAN+rVV10", "program": "dft", "energy_above_hull_meV_per_atom": 137, "magnetic_order": "antiferromagnetic"}, "notes_on_the_results": {"notes": ["By Löwdin's projections, Co's d orbitals hold 7.82 electrons, and dxy + dx²−y² − (dxz + dyz)/2 − dz² is +0.09, with z along the axis of Vzz. These counts move charge from anions to cations, so they compare only between sites with like neighbours, and to about 0.03 electron. A positive imbalance makes Vzz more positive, but uneven p orbitals, which aren't counted, often outweigh it.", "At Ba and Ge, a coarser mesh of k-points may change the gradient by up to a quarter, or by 0.04 × 10²¹ V/m² where it is small.", "The remaining notes are on the crystal's structure and ground state.", "In its magnetic order, a distortion strains the crystal by up to 1.1%, which is averaged out in the structure that is given."]}, "run_times": {"this_property": ["r²SCAN+rVV10 single point with electric field gradients, 2 runs (12 atoms, spin-polarised): 35 s (280 k-points) and 59 s (630 k-points) on 16 vCPUs (AMD EPYC).", "r²SCAN+rVV10 single point (12 atoms, 280 k-points, spin-polarised): 41 s on 16 vCPUs (AMD EPYC).", "Together these used 36 vCPU-minutes."]}}